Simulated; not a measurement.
{"formula": "MgO", "space_group": "Fm-3m", "property": "point defect", "of": {"defect": "Cr on Mg's site"}, "method": {"name": "r²SCAN supercell at one k-point, searched from several starting structures in PBEsol, corrected for its size, and set against HSE06's band edges", "program": "VASP 6.6.1, with our DFT code for the band edges and the permittivity, and pydefect 0.10.1 for the correction", "known_error": "Twenty-nine levels of Ti to Cu, nearly all in tetrahedral semiconductors, were 0.2 eV from measured ones on average, but both in gaps of over 3.5 eV were 0.8 too high; formation energies were 0.5 eV off for Schottky and Frenkel pairs, nearly all in halides, and a like calculation of neutral oxygen vacancies was 0.8 eV off. This method failed a later check on 3d metals on a host atom's site, though it would have passed without the cases in Ge. It missed 8 of 35 measured levels, and we allowed at most a fifth. With each missed one put at a band edge, it was off by 19% of the gap on average, and a guess of mid-gap by 23%. That leaves out 10 more, which it hadn't been run for. Of the 19 in hosts other than Ge it missed 1, and was off by 10%, against that guess's 24%."}, "notes": ["Only the nearest neighbours are listed, so longer bonds may be left out.", "The remaining notes are on the crystal's structure and ground state.", "The gap in r²SCAN is typically 20 to 30% too narrow, by our tests."], "caution": "Some of these results are doubtful; see the notes after them.", "structure": {"cell": {"a": 4.204}, "sites": [["Mg", "4a", 0, 0, 0], ["O", "4b", 0.5, 0.5, 0.5]], "relaxed_in": "r²SCAN", "starting_structure": "a measured one from the Crystallography Open Database"}, "values": {"stable_charges": null, "transition_levels": null, "formation_energy_with_fermi_level_at_valence_band_top_eV": null, "formation_energy_with_fermi_level_in_mid_gap_eV": null}, "ground_state": {"method": "r²SCAN", "program": "our DFT code", "energy_above_hull_meV_per_atom": 0, "magnetic_order": "none"}, "notes_on_the_results": {"notes": ["Charges from +4 to −2 were calculated, in a supercell of 78 atoms whose images lie 9.9 Å apart. There, at one mean-value k-point, away from Γ, VASP relaxed 43 defect structures with PBEsol, and then, with r²SCAN, the best at each charge that the defect held. A relaxation stops, often at its first step in the second functional, once it is predicted to gain under 4 meV more in the first or 8 meV in the second, and that gain is counted. One that runs out of steps may have up to 50 meV left. The size correction (after Kumagai and Oba) uses a static permittivity of 9.8.", "The band edges are HSE06's, by our DFT code, 6.5 eV apart. Aligned by the mean electrostatic potential, HSE06's valence-band top lies 0.84 eV below r²SCAN's, and its conduction-band bottom 0.04 eV above r²SCAN's, whose gap is 5.66 eV with the supercell's settings. Unless it is said below, a deep level stays put while those edges move, so its depth changes by that edge's shift.", "The defect's levels aren't settled, since at a charge of −1 a run didn't finish or didn't settle.", "The study goes on without counting those runs of the defect, so none of the numbers below is settled. As the Fermi level rises through the gap, the defect's charge goes from +2 to +1, then 0. (+2/+1) lies 0.90 eV above the valence-band top and 5.64 eV below the conduction-band bottom. (+1/0) lies 4.82 eV above the valence-band top and 1.72 eV below the conduction-band bottom.", "At a charge of +2, with two unpaired electrons and 92% of the atoms' spin on one Cr, it has 6 O at 1.93 to 2.00 Å, where Mg had 6 O at 2.10 Å. At a charge of +1, with three unpaired electrons and 98% of the atoms' spin on one Cr, it has 6 O at 2.02 Å, where Mg had 6 O at 2.10 Å. At a charge of 0, with four unpaired electrons and 96% of the atoms' spin on one Cr, it has 6 O at 2.08 to 2.25 Å, where Mg had 6 O at 2.10 Å.", "Formation energy, not settled: −0.21 eV with the Fermi level in mid-gap (−4.38 eV at the valence-band top and 1.35 eV at the conduction-band bottom), under the conditions of growth that favour the defect most, with chemical potentials, counted from the elements at 0 K, of 0.00 eV for Cr and −1.77 eV for Mg, in equilibrium with elemental Cr and solid MgCr₂O₄ from the Materials Project. Where the energy is below zero, the defect would form until it had moved the Fermi level.", "At a charge of 0 the defect can capture a hole from the valence-band top, which frees 4.82 eV. Its luminescence isn't settled, since its levels aren't, so these numbers are only for information. The atoms then move, by 1.6 amu^½ Å in mass-weighted distance, and give 1.53 eV to phonons, so the emission peaks at 3.29 eV. Of that relaxation, 0.51 eV is the correction for the cell's size, mostly for the ions' polarisation beyond it. The motion and its forces are only those within the cell. By the forces that set off that motion, the phonons' mean energy is 69 meV, and so the Huang–Rhys factor is 22. That makes the band 0.76 eV wide at half its height in the cold, and 0.82 eV at 300 K. The two states' parabolas cross 1.8 eV up, which is the classical barrier to capture without light. Any error in HSE06's gap passes into these energies.", "At a charge of +2, 0, −1 and −2 at least one starting structure didn't settle, or rearranged the whole cell, and is left out. Where Cr has a partly filled d or f shell, its levels are less sure, since r²SCAN misplaces such a shell. At a charge of −1 a state with three unpaired electrons lay lowest in PBEsol, but had some of its charge in a band. So the one that was kept, with one unpaired electron, may be an excited state, and that charge more stable than it seems.", "No functional gave this defect settled charges or levels, so there are none to compare. The defect wasn't calculated in DD-RSH-CAM.", "Across a series of dopants on Mg's site in this crystal, r²SCAN and HSE06 mostly agree on the trend of the levels that both give as values. Among 6 dopants, 26 pairs of those levels have the same charges and lie at least 5% of the gap apart in some functional, and both put 25 of these pairs in the same order. That leaves out any level that one of them doesn't settle, on which they may agree less. On whether a dopant can turn positive, negative, both or neither anywhere in the gap, they agree for 7 of the 9 whose stable charges both give. DD-RSH-CAM has too few of those levels to be compared.", "The remaining notes are on the crystal's structure and ground state.", "Learned potentials relaxed some other structures of this formula and put them higher, and DFT didn't calculate them, so one may still be lower."]}, "run_times": {"this_property": ["Our DFT code, r²SCAN single point (2 atoms, 8×8×8 k-mesh): 4 s on 4 vCPUs (Intel Xeon).", "Our DFT code, HSE06 single point (2 atoms, 7×7×7 k-mesh): 2 s on 16 vCPUs (Intel Xeon).", "Our DFT code, r²SCAN single point with band energies (2 atoms, 10×10×10 k-mesh, bands at 4 k-points): 6 s on 4 vCPUs (Intel Xeon).", "Our DFT code, r²SCAN DFPT Γ-point phonons, permittivity and Born charges with their ground state (2 atoms, 8×8×8 k-mesh, further k-points of its own for the field's response): 7 s on 4 vCPUs (Intel Xeon).", "pydefect, finite-size charge corrections, 37 runs: 2 to 3 s each on 4 vCPUs, summing to 86 s.", "Its runs, timed or not, include those on the perfect crystal, and any on an element, but not those behind its hull of competing phases."]}}